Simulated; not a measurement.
{"formula": "Mg2VO3(PO4)", "space_group": "Cm", "property": "Bader charges", "method": {"name": "r²SCAN, with Bader's analysis of the density", "program": "our DFT code", "known_error": "In our tests on over 100 crystals, our DFT code's and VASP's mean charges of an element differed by 0.01 e in the median, and by about 0.3 e at most, in perchlorates, where our DFT code's match a calculation with all the electrons."}, "notes": ["Sites are numbered by element in the order of the structure's list, and are given only where an element's atoms differ by 0.05 e or more.", "A Bader charge is not an oxidation state: in a salt it's usually smaller, and in an alloy it also counts how the atoms share the space.", "Our own script averages the atoms' charges, and gives any maximum of the density on a bond between two like atoms of a non-metal or metalloid to those atoms.", "The remaining notes are on the crystal's structure and ground state.", "In our tests on thirteen oxides of pentavalent V, the gap in r²SCAN was from 13% narrower than the measured one to 30% wider, and more often wider."], "structure": {"cell": {"a": 6.391, "b": 8.445, "c": 4.736, "beta": 103.15}, "sites": [["Mg", "4b", 0, 0.1893, 0], ["V", "2a", 0.2606, 0, 0.5975], ["P", "2a", 0.7276, 0, 0.4051], ["O", "2a", 0.1166, 0, 0.2489], ["O", "2a", 0.5243, 0, 0.5332], ["O", "2a", 0.9124, 0, 0.6813], ["O", "4b", 0.227, 0.3504, 0.2229], ["O", "4b", 0.2613, 0.169, 0.7904]], "relaxed_in": "r²SCAN", "starting_structure": "a calculated one from the Open Quantum Materials Database"}, "values": {"mean_charges_e": {"Mg": 1.78, "V": 2.34, "P": 3.89, "O": -1.4}, "charges_of_unlike_sites_e": {"O1": -1.2, "O2": -1.41, "O3": -1.6, "O4": -1.62, "O5": -1.18}, "mean_basin_volumes_Å3": {"Mg": 5.0, "V": 6.9, "P": 2.7, "O": 15.0}}, "ground_state": {"method": "r²SCAN", "program": "our DFT code", "energy_above_hull_meV_per_atom": 8, "magnetic_order": "none"}, "run_times": {"this_property": ["Our DFT code, r²SCAN single point with Bader charges (11 atoms, 324 k-points): 40 s on 4 vCPUs (AMD EPYC)."]}}